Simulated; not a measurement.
{"formula": "Cs2AgBiCl6", "space_group": "Fm-3m", "property": "the elastic constants, and the bulk, shear and Young's moduli", "method": {"name": "small strains, starting from the crystal as relaxed in BLYP", "program": "our DFT code", "run_in": "BLYP", "as_run": ["Our DFT code strained the relaxed crystal, in BLYP."], "in_general": "The cell is strained slightly along each independent direction, its atoms are relaxed, and the elastic constants are read from the stresses, in the ground state's own method and magnetic order. The moduli are Hill's means for a dense polycrystal at 0 K. They say how a perfect crystal gives at first, and nothing of when it yields or breaks. Our DFT code, VASP or ABINIT gives the forces and stresses, and our own scripts fit the constants to them. Outside our DFT code they also relax the atoms, and they correct VASP's stress for its cutoff."}, "notes": ["Our DFT code strained the relaxed crystal, in BLYP."], "structure": {"cell": {"a": 11.202}, "sites": [["Cs", "8c", 0.25, 0.25, 0.25], ["Ag", "4a", 0, 0, 0], ["Bi", "4b", 0.5, 0.5, 0.5], ["Cl", "24e", 0.2523, 0, 0]], "relaxed_in": "BLYP", "starting_structure": "a measured one from the Crystallography Open Database"}, "values": {"bulk_modulus_in_GPa": 19, "shear_modulus_in_GPa": 6, "Young's_modulus_in_GPa": 16}, "notes_on_the_results": {"notes": ["Elastic constants in GPa (atoms relaxed under strains of about 1%): C₁₁ = 24.9, C₁₂ = 16.2, C₄₄ = 6.9.", "A polycrystal, by Hill's mean: bulk modulus 19.1 GPa, shear modulus 5.7 GPa, Young's modulus 15.6 GPa, Poisson's ratio 0.36."]}, "run_times": {"this_calculation": ["Our DFT code, BLYP relaxation in a fixed cell for the elastic constants, 3 runs (10 atoms, 4×4×4 k-mesh): from 3 s (1 step) to 22 s (5 steps) on 4 vCPUs (AMD EPYC), summing to 47 s."]}}